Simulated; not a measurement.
{"material": "amorphous SiO₂/largely crystalline HfO₂ with an oxide layer of 50% Gd and 50% La, at 10.9×10¹⁴ cations/cm²", "family": "thinner and thicker dipole layers between amorphous silica and largely crystalline hafnia", "design": {"dopant": "Gd", "codopant": "La", "share": 50, "cations": 12}, "added_cations_1e14_per_cm2": {"Gd": 5.44, "La": 5.44}, "method": "Learned potentials made this structure. NEP89 quenched the two films, and PET-MAD relaxed them, and then, with every mass set to 25 u, melted the middle of the stack at 5000 K, held it at 3200 K for 4.5 ps, cooled it to 1400 K in 9 ps and then to 100 K, and relaxed it. r²SCAN in VASP at 420 eV (PAW, Γ point, dipole correction) then relaxed it for up to 12 steps, towards 0.12 eV/Å. Atoms tagged 0 stayed where the potentials put them, and those tagged 2 moved as one body. A threshold shift is the vacuum step of a blank, which is the same stack with a layer of HfO₂, less this stack's. The learned potential is poor for open 4f shells, so it melted Y in place of Gd, and only the DFT relaxation tells the two apart. There Gd is trivalent, with its 4f electrons held in the core, so their levels are left out of the gap. Our DFT code has no PAW file of Eu, Gd or Yb with 4f in the core, so VASP calculated these cells. The undoped ones are our DFT code's. The blank's layer has as many cations as this one. What HSE06 adds to the blank is taken from a blank with eight. No cell was tested for whether bonds still join the silica to the hafnia.", "check_against_measurements": "At this dose the method failed its check. With La, Al and Y, mean shifts from the blank were 0.37 V off, where predicting no shift gives 0.29, though the three came out in the measured order. From the stack with no layer, which wasn't the check's zero, they were 0.20 V off. The measured values were interpolated or scaled from other doses, and the other elements and quantities are unchecked at this one. Measured with Gd alone, in other stacks: about −0.35 V from a cap of unknown dose, though +0.11 V without the gate's silicon overlayer (Caraveo-Frescas et al., Applied Physics Letters, 2012). Measured with La alone, in other stacks: −55 mV for each 10¹⁴/cm² (Suarez-Segovia et al., IEEE Electron Device Letters), and −0.35 V from a cap of unknown dose (Sato et al., VLSI Symposium 2008).", "limits": "There is no silicon channel, gate metal or fixed charge, and the layer was put at the interface by hand. The potentials have no explicit long-range electrostatics. PET-MAD's energies favour large dipoles more than r²SCAN's do, so it probably exaggerates differences between layers. The slab's free faces can set its gap. The melt's height is fixed by an assumed volume for each oxide, which the added thickness mostly repeats.", "note": "This is one small glass. Its step scatters from glass to glass by 0.6 to 1.2 V, depending on the layer, so only the mean of many is a prediction. A state's shares are of its weight inside VASP's PAW spheres, and another division would give other shares.", "zero_of_the_shifts": "The blank only adds HfO₂ to HfO₂, which should shift nothing, yet its vacuum step lies 0.41 ± 0.05 V from that of the stack with no layer, for an unknown cause. So the zero of these shifts is unsure by about that much, and those from the blank were mostly more negative than the measured ones.", "threshold_shift_of_all_cells_V": {"mean": -0.717, "standard_error": 0.077, "cells": 127, "mean_from_the_stack_with_no_layer": -0.307}, "r2SCAN": {"vacuum_step_hafnia_less_silica_eV": -0.74, "slab_gap_eV": 3.819, "highest_filled_state_shares": {"O": 0.87, "Si": 0.0, "Hf": 0.01, "La": 0.0, "Gd": 0.11}, "lowest_empty_state_shares": {"O": 0.61, "Si": 0.33, "Hf": 0.01, "La": 0.04, "Gd": 0.02}, "threshold_shift_V": -0.328, "largest_force_left_eV_per_angstrom": 0.109, "dopants": {"Gd": {"effective_coordination_number": 5.63, "oxygen_bond_angstrom": 2.302, "share_of_its_oxygens_on_Si": 0.37, "share_of_its_oxygens_on_Hf": 0.52}, "La": {"effective_coordination_number": 4.86, "oxygen_bond_angstrom": 2.422, "share_of_its_oxygens_on_Si": 0.36, "share_of_its_oxygens_on_Hf": 0.55}}, "Si_O_Si_bridges": 42, "oxygens_on_one_Si": 12, "O_O_bonds": 0}, "structure_from_the_learned_potentials": {"cell_angstrom": [10.5, 10.5, 31.0], "elements": "O O Si O Si O Si O O O O Si O Si O O Si O O O O O O Si O O O O Si O O O Si Si Si O O Si O O Si O Si O O Si Si O O Si O Si Si O Si Si O O O O O O O O O O O Si O O Si Si Hf O O Hf O Hf Hf O O O O O O Hf O Hf O O O O O Hf Hf O Hf Hf O O Hf Hf O O Hf Hf Hf O O Hf O Hf O O O O O O Hf Hf O O O Hf O Hf O O O O O O O O O O O O Hf O O O Hf Hf La O O O O O O Gd O O La O O O Gd O Gd La O O Gd La Gd O La Gd O O La O", "tags": "111000110001001010101111110011110111101001001100010100001011100110110101222222112212222211212222122111211211212111222212121211211121111121121121111111111111111111111111111111", "positions_angstrom": [[7.217, 3.089, 10.636], [9.618, 6.564, 11.865], [0.474, 5.654, 11.985], [10.055, 2.446, 9.124], [4.059, 4.326, 6.174], [10.076, 6.903, 7.965], [5.19, 8.719, 14.268], [7.505, 3.124, 13.445], [9.13, 8.247, 6.087], [6.52, 6.773, 7.928], [8.006, 0.011, 6.019], [1.836, 8.206, 11.35], [5.602, 4.932, 6.108], [1.937, 6.441, 5.866], [1.206, 7.681, 9.896], [5.473, 0.71, 6.756], [7.772, 7.505, 15.729], [7.048, 4.171, 8.16], [7.638, 6.006, 15.218], [9.766, 10.467, 7.872], [9.074, 0.34, 10.326], [5.616, 8.164, 10.109], [5.461, 9.281, 12.711], [4.91, 9.149, 11.186], [4.837, 2.723, 9.408], [6.893, 6.65, 12.187], [3.003, 5.303, 5.328], [2.064, 6.485, 7.491], [8.733, 10.442, 11.869], [0.572, 4.9, 13.427], [1.97, 3.404, 9.31], [6.647, 8.608, 15.122], [3.913, 1.186, 6.6], [8.203, 7.326, 11.545], [6.274, 3.936, 9.607], [5.288, 2.256, 12.058], [1.954, 6.352, 11.754], [9.46, 9.825, 6.382], [5.421, 5.089, 10.232], [7.665, 1.368, 8.213], [1.809, 9.397, 6.123], [8.061, 7.552, 9.899], [6.841, 5.403, 7.105], [6.835, 9.361, 8.132], [8.411, 8.877, 12.081], [0.59, 3.136, 10.131], [6.793, 7.977, 8.987], [0.389, 10.054, 5.598], [3.007, 0.001, 5.89], [4.598, 1.622, 10.75], [3.948, 2.685, 5.881], [3.297, 3.001, 8.543], [1.074, 7.456, 8.326], [0.328, 6.162, 5.561], [9.141, 1.09, 8.888], [9.542, 6.713, 6.439], [0.677, 2.034, 11.33], [3.537, 4.511, 7.654], [3.533, 8.282, 11.351], [3.035, 1.657, 10.81], [1.656, 9.925, 10.962], [3.166, 1.264, 8.046], [1.465, 8.93, 7.686], [0.167, 4.505, 10.819], [1.184, 8.361, 12.826], [2.218, 7.992, 5.361], [9.78, 0.351, 13.033], [6.949, 2.404, 12.141], [8.254, 5.712, 6.325], [5.032, 0.106, 10.469], [6.946, 0.243, 7.262], [1.831, 0.867, 11.596], [9.786, 8.805, 25.235], [2.782, 2.308, 23.666], [8.031, 4.712, 25.662], [8.034, 0.898, 24.147], [9.78, 2.31, 23.663], [4.533, 0.898, 24.15], [0.929, 1.583, 16.891], [1.009, 3.54, 20.985], [2.782, 7.556, 23.65], [1.034, 9.95, 25.667], [7.571, 9.944, 17.873], [8.037, 9.954, 25.668], [9.784, 5.029, 23.847], [6.284, 8.807, 25.239], [6.282, 10.283, 23.857], [1.035, 6.144, 24.13], [4.187, 4.718, 13.552], [10.102, 8.528, 20.202], [4.53, 9.954, 25.672], [2.666, 9.038, 20.326], [9.789, 7.556, 23.647], [2.784, 3.561, 25.248], [6.283, 3.565, 25.243], [8.031, 2.268, 25.619], [6.188, 2.614, 21.63], [9.782, 3.562, 25.245], [9.785, 10.283, 23.851], [1.146, 6.503, 21.997], [4.329, 5.678, 18.375], [2.769, 2.569, 21.53], [4.535, 2.266, 25.623], [1.038, 5.705, 17.376], [6.162, 7.542, 21.509], [1.034, 0.897, 24.145], [9.727, 2.361, 21.538], [0.939, 10.174, 17.977], [1.034, 7.508, 25.605], [9.852, 6.928, 21.246], [1.034, 4.706, 25.663], [6.128, 8.425, 18.341], [4.563, 1.111, 22.095], [7.973, 6.577, 21.913], [6.284, 5.03, 23.842], [8.036, 7.514, 25.601], [6.279, 2.309, 23.663], [2.785, 5.026, 23.849], [2.966, 7.336, 21.409], [8.034, 6.147, 24.128], [4.769, 10.062, 18.47], [4.535, 4.71, 25.664], [2.777, 6.243, 19.718], [2.783, 8.805, 25.238], [7.956, 1.21, 21.999], [7.698, 0.58, 19.495], [1.029, 2.263, 25.62], [4.613, 6.285, 22.018], [5.488, 2.223, 15.923], [5.833, 6.833, 19.624], [6.286, 7.559, 23.649], [3.048, 1.364, 17.108], [9.583, 1.117, 19.975], [1.59, 2.887, 15.381], [0.948, 1.158, 22.021], [2.93, 1.225, 20.07], [4.537, 7.513, 25.601], [7.408, 0.855, 12.159], [1.289, 4.592, 19.003], [2.784, 10.281, 23.854], [0.307, 3.045, 18.204], [7.994, 3.493, 20.86], [4.534, 6.145, 24.128], [4.404, 10.292, 20.488], [7.442, 0.857, 15.985], [7.599, 7.344, 17.383], [1.669, 0.147, 15.483], [4.421, 9.902, 15.103], [5.897, 1.461, 19.988], [7.594, 2.046, 18.073], [3.17, 3.897, 18.749], [0.356, 9.332, 14.422], [9.959, 5.715, 19.666], [4.452, 7.304, 14.123], [5.892, 4.531, 14.964], [4.575, 8.767, 21.795], [5.88, 4.335, 18.366], [6.627, 9.28, 20.283], [4.683, 2.353, 18.114], [9.659, 1.47, 15.8], [0.946, 10.343, 20.127], [8.095, 4.249, 18.656], [4.066, 5.142, 16.449], [4.485, 3.584, 21.386], [4.692, 6.173, 12.019], [10.446, 7.698, 17.655], [3.381, 1.51, 14.885], [1.579, 7.98, 16.015], [2.378, 5.831, 15.055], [3.018, 9.47, 16.94], [2.121, 1.071, 13.144], [9.215, 8.268, 15.589], [10.449, 2.628, 13.794], [4.476, 7.612, 17.52]]}, "structure_after_r2SCAN": {"cell_angstrom": [10.5, 10.5, 31.0], "elements": "O O Si O Si O Si O O O O Si O Si O O Si O O O O O O Si O O O O Si O O O Si Si Si O O Si O O Si O Si O O Si Si O O Si O Si Si O Si Si O O O O O O O O O O O Si O O Si Si Hf O O Hf O Hf Hf O O O O O O Hf O Hf O O O O O Hf Hf O Hf Hf O O Hf Hf O O Hf Hf Hf O O Hf O Hf O O O O O O Hf Hf O O O Hf O Hf O O O O O O O O O O O O Hf O O O Hf Hf La O O O O O O Gd O O La O O O Gd O Gd La O O Gd La Gd O La Gd O O La O", "tags": "111000110001001010101111110011110111101001001100010100001011100110110101222222112212222211212222122111211211212111222212121211211121111121121121111111111111111111111111111111", "positions_angstrom": [[7.18, 3.092, 10.642], [9.66, 6.648, 11.732], [0.505, 5.755, 11.916], [10.055, 2.446, 9.124], [4.059, 4.326, 6.174], [10.076, 6.903, 7.965], [5.228, 8.803, 14.19], [7.492, 3.118, 13.424], [9.13, 8.247, 6.087], [6.52, 6.773, 7.928], [8.006, 0.011, 6.019], [1.828, 8.254, 11.291], [5.602, 4.932, 6.108], [1.937, 6.441, 5.866], [1.192, 7.66, 9.881], [5.473, 0.71, 6.756], [7.903, 7.63, 15.59], [7.048, 4.171, 8.16], [7.778, 6.077, 15.223], [9.766, 10.467, 7.872], [9.03, 0.353, 10.314], [5.583, 8.136, 10.067], [5.505, 9.289, 12.61], [4.929, 9.19, 11.107], [4.833, 2.737, 9.388], [6.918, 6.654, 12.157], [3.003, 5.303, 5.328], [2.064, 6.485, 7.491], [8.688, 10.476, 11.855], [0.52, 5.118, 13.403], [1.976, 3.422, 9.297], [6.691, 8.643, 15.018], [3.913, 1.186, 6.6], [8.212, 7.365, 11.527], [6.268, 3.944, 9.594], [5.231, 2.244, 12.042], [2.028, 6.354, 11.661], [9.46, 9.825, 6.382], [5.409, 5.113, 10.16], [7.665, 1.368, 8.213], [1.809, 9.397, 6.123], [8.07, 7.611, 9.886], [6.841, 5.403, 7.105], [6.835, 9.361, 8.132], [8.409, 8.91, 12.084], [0.598, 3.156, 10.11], [6.793, 7.977, 8.987], [0.389, 10.054, 5.598], [3.007, 0.001, 5.89], [4.605, 1.605, 10.695], [3.948, 2.685, 5.881], [3.302, 3.003, 8.535], [1.074, 7.456, 8.326], [0.328, 6.162, 5.561], [9.141, 1.09, 8.888], [9.542, 6.713, 6.439], [0.724, 2.055, 11.298], [3.537, 4.511, 7.654], [3.497, 8.435, 11.255], [3.041, 1.563, 10.708], [1.477, 9.911, 10.861], [3.166, 1.264, 8.046], [1.465, 8.93, 7.686], [0.178, 4.502, 10.85], [1.236, 8.306, 12.794], [2.218, 7.992, 5.361], [9.737, 0.485, 12.961], [6.894, 2.403, 12.133], [8.254, 5.712, 6.325], [5.124, 0.129, 10.365], [6.946, 0.243, 7.262], [1.809, 0.823, 11.502], [9.824, 9.252, 24.838], [2.82, 2.755, 23.269], [8.069, 5.159, 25.264], [8.073, 1.344, 23.749], [9.818, 2.757, 23.266], [4.571, 1.344, 23.752], [0.981, 1.887, 16.667], [1.056, 3.938, 20.66], [2.821, 8.002, 23.252], [1.072, 10.396, 25.27], [7.69, 10.238, 17.539], [8.075, 10.401, 25.27], [9.822, 5.475, 23.45], [6.323, 9.253, 24.842], [6.321, 10.729, 23.46], [1.074, 6.59, 23.732], [4.185, 4.732, 13.37], [10.126, 8.874, 19.898], [4.569, 10.4, 25.275], [2.779, 9.392, 19.844], [9.827, 8.003, 23.25], [2.823, 4.008, 24.85], [6.322, 4.011, 24.846], [8.07, 2.715, 25.221], [6.306, 3.016, 21.243], [9.82, 4.009, 24.848], [9.824, 10.729, 23.454], [1.201, 6.928, 21.63], [4.39, 6.031, 18.133], [2.879, 2.986, 21.121], [4.573, 2.713, 25.226], [1.0, 5.954, 17.061], [6.216, 7.955, 21.15], [1.072, 1.344, 23.748], [9.786, 2.775, 21.152], [0.903, 10.531, 17.729], [1.072, 7.954, 25.208], [9.883, 7.29, 20.934], [1.072, 5.153, 25.266], [6.243, 8.745, 18.027], [4.594, 1.531, 21.722], [7.999, 6.967, 21.566], [6.322, 5.476, 23.444], [8.075, 7.96, 25.203], [6.317, 2.755, 23.265], [2.824, 5.473, 23.452], [3.017, 7.746, 21.026], [8.073, 6.593, 23.73], [4.936, 10.404, 18.162], [4.574, 5.157, 25.266], [2.779, 6.648, 19.355], [2.822, 9.251, 24.84], [8.008, 1.639, 21.653], [7.773, 0.927, 19.119], [1.068, 2.71, 25.223], [4.633, 6.709, 21.646], [5.521, 2.512, 15.662], [5.859, 7.198, 19.323], [6.324, 8.006, 23.251], [3.081, 1.751, 16.889], [9.621, 1.477, 19.648], [1.589, 3.098, 15.074], [1.004, 1.594, 21.665], [3.007, 1.583, 19.724], [4.576, 7.96, 25.203], [7.336, 0.852, 12.145], [1.328, 4.928, 18.729], [2.822, 10.728, 23.456], [0.354, 3.382, 17.945], [8.08, 3.886, 20.466], [4.572, 6.592, 23.731], [4.481, 10.687, 20.142], [7.461, 1.158, 15.651], [7.798, 7.58, 17.265], [1.784, 0.43, 15.38], [4.523, 10.064, 14.953], [5.992, 1.788, 19.673], [7.626, 2.371, 17.713], [3.215, 4.239, 18.633], [0.514, 9.591, 14.283], [10.02, 6.09, 19.35], [4.473, 7.386, 14.053], [5.852, 4.798, 14.843], [4.62, 9.173, 21.423], [5.977, 4.738, 18.02], [6.756, 9.612, 19.95], [4.759, 2.72, 17.847], [9.711, 1.76, 15.589], [0.983, 10.682, 19.871], [8.223, 4.645, 18.18], [4.014, 5.362, 16.288], [4.606, 3.973, 21.003], [4.616, 6.239, 11.898], [10.476, 8.015, 17.468], [3.439, 1.797, 14.64], [1.666, 8.264, 15.885], [2.292, 6.104, 14.91], [3.083, 9.777, 16.828], [2.161, 0.867, 13.032], [9.309, 8.413, 15.337], [10.363, 2.87, 13.621], [4.613, 7.897, 17.215]]}, "run_times": ["melt and quench of 2 cells with the learned potential PET-MAD, 64 runs (174 atoms): 2,532 to 4,941 s each on 4 vCPUs (AMD EPYC, Intel Xeon).", "r²SCAN relaxation in VASP, 127 runs (174 atoms): 2,236 to 8,205 s each on 16 vCPUs (AMD EPYC, Intel Xeon).", "HSE06 single point in VASP, 4 runs (174 atoms): 1,864 to 2,504 s each on 16 vCPUs (AMD EPYC, Intel Xeon)."]}